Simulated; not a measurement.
{"material": "amorphous Ge₂₈Si₂₄As₈Se₄₀", "family": "infrared chalcogenide glasses", "design": {"base": "Se", "second": "Si", "second_percent": 24, "third": "Ge", "third_percent": 28, "fourth": "As", "fourth_percent": 8}, "nominal_atomic_percent": {"As": 8.0, "Ge": 28.0, "Se": 40.0, "Si": 24.0}, "method": "One cell of this glass, which learned potentials quenched from the melt and DFT then relaxed. One cell's values scatter about the glass's. The melts were cooled under a load, which was chosen to bring six trial glasses near their measured densities. So fast a quench leaves more disorder than a real glass has, and the composition may really crystallise or unmix. VASP then calculated the cells in r²SCAN+rVV10 at one k-point, without spin. A cell counts as relaxed if no force is over 0.15 eV/Å. A learned potential proposes how the ions follow a strain or a field, and directions in which it slides are pinned. That can leave one cell's modulus a fifth too high. The moduli are Voigt's averages, an upper bound. Neighbours are counted within 0.4 Å of the sum of their covalent radii but not across four-membered rings, and their means are over the atoms. The mean bond length averages each kind of bond's median. The formation energy is from the elements' crystals and molecules, whose runs had their own cutoff and k-meshes, with no correction. The electrons' responses are plain r²SCAN's. The spectrum is of independent electrons on a finer mesh, with the empty bands raised by HSE06's shift. Tauc's line is fitted where α is 100,000 to 400,000 per cm. The index is at 1550 nm, from that spectrum alone. The index leaves out the defects' absorption, below the Tauc gap or under 0.25 eV in r²SCAN. A nearly gapless cell's index can be a fifth from the others'.", "check_against_measurements": {"summary": "Against measurements on chalcogenide films and glasses, this method's mean error, and its root-mean-square error in a change, were: density 3% low and 4% (32 cases, and 1 with no value); Young's modulus 14% low and 20% (32 cases); index 7% high and 11% (18 cases); dielectric constant κ 4% high and 24% (8 cases, and 2 with no value); Tauc gap 22% low and 29% (27 cases). Over amorphous materials of all sorts, they were 1% high and 2% for 50 bond lengths, and 1% high and 13% for 53 coordination numbers. Between like materials the Tauc gap did no better than predicting no change. There were too few cases to judge dielectric constant κ. No formation energy or thermal conductivity was compared.", "properties": {"density": {"bar": "met", "least_change_taken_as_resolved": "10%"}, "Young's modulus": {"bar": "missed, with an error in a change of 20%, against a bar of 13% and 44% for predicting no change", "least_change_taken_as_resolved": "22%"}, "refractive index": {"bar": "missed, with an error in a change of 11%, against a bar of 3.5% and 22% for predicting no change", "least_change_taken_as_resolved": "13%"}, "mean bond length": {"bar": "missed, with an error in a change of 2.7% among films, against a bar of 2% and 22% for predicting no change", "least_change_taken_as_resolved": "4%"}, "mean coordination number": {"bar": "missed, with an error in a change of 13% (15% among films), against a bar of 10% and 69% for predicting no change", "least_change_taken_as_resolved": "17%"}}, "failed": {"Tauc gap, between like materials": "an error in a change of 29%, against a bar of 9% and 24% for predicting no change"}}, "doubts": ["Its gap in r²SCAN is under 0.25 eV on the spectrum's finer mesh, and defect levels often inflate such a cell's ε∞, which here is 10.0."], "atoms_in_the_cell": {"As": 8, "Ge": 28, "Se": 40, "Si": 24}, "density_g_per_cm3": 4.173, "youngs_modulus_gpa": 38.856, "mean_coordination": 3.14, "mean_bond_length_angstrom": 2.424, "formation_energy_ev_per_atom": -0.128, "static_dielectric_constant": 14.144, "refractive_index": 3.253, "tauc_gap_ev": 1.118, "bulk_modulus_gpa": 26.602, "shear_modulus_gpa": 15.461, "electronic_dielectric_constant": 10.036, "hse06_gap_between_levels_at_gamma_ev": 0.684, "failures": [], "structure_from_the_learned_potential": {"cubic_cell_side_angstrom": 13.801, "positions_angstrom": {"As": [[4.295, 11.955, 8.552], [9.879, 0.361, 11.548], [8.606, 9.007, 10.065], [5.952, 11.162, 12.504], [0.741, 5.147, 8.772], [5.945, 5.3, 11.811], [0.105, 12.513, 8.35], [0.686, 11.457, 4.094]], "Ge": [[10.231, 5.391, 2.624], [11.427, 11.594, 0.937], [10.853, 9.942, 9.752], [11.357, 1.158, 3.199], [13.392, 3.547, 7.294], [13.711, 6.86, 5.164], [1.608, 3.598, 3.944], [4.334, 9.436, 5.762], [13.169, 7.011, 7.688], [0.41, 10.959, 6.5], [2.314, 13.53, 8.363], [7.153, 3.05, 8.913], [5.265, 8.865, 12.089], [4.998, 1.644, 13.092], [13.35, 7.418, 11.671], [7.763, 3.698, 11.304], [1.894, 7.044, 12.808], [4.6, 12.511, 10.932], [11.202, 8.135, 12.891], [9.65, 12.029, 12.888], [9.381, 0.016, 6.22], [2.833, 5.384, 0.799], [1.988, 10.165, 2.024], [4.922, 4.167, 13.711], [13.134, 8.823, 9.564], [7.625, 0.703, 7.992], [8.469, 12.952, 9.905], [8.708, 10.223, 3.852]], "Se": [[6.532, 4.088, 1.7], [3.317, 8.843, 13.554], [13.0, 3.409, 12.012], [7.028, 11.43, 2.501], [8.034, 11.584, 5.993], [1.34, 3.688, 1.568], [2.846, 6.482, 10.646], [7.241, 6.715, 4.506], [5.268, 3.56, 4.887], [2.055, 9.168, 7.079], [12.014, 10.015, 6.253], [7.27, 7.777, 1.252], [11.494, 3.676, 3.975], [4.045, 0.844, 3.487], [1.913, 1.118, 10.292], [0.372, 8.276, 1.71], [8.236, 0.971, 4.177], [4.801, 3.777, 8.873], [3.69, 8.777, 3.358], [8.274, 4.278, 7.101], [5.377, 0.771, 7.075], [0.943, 11.678, 12.063], [11.784, 5.834, 0.666], [10.435, 12.056, 8.719], [2.995, 6.076, 6.469], [6.941, 0.838, 0.461], [3.016, 0.445, 0.001], [13.467, 0.47, 1.883], [11.352, 7.183, 4.155], [5.644, 0.895, 10.877], [10.553, 12.011, 3.336], [10.513, 9.175, 1.245], [9.987, 2.725, 0.475], [3.532, 11.76, 5.356], [2.137, 1.708, 6.903], [12.463, 0.558, 5.417], [10.768, 6.654, 7.927], [11.317, 2.916, 8.325], [5.686, 7.637, 8.579], [11.531, 10.631, 11.979]], "Si": [[2.855, 10.099, 9.1], [5.082, 13.406, 5.115], [7.119, 12.819, 4.269], [3.866, 6.492, 2.758], [9.644, 5.137, 11.248], [4.081, 8.311, 10.083], [13.025, 5.215, 10.584], [13.423, 4.412, 5.018], [8.431, 1.802, 12.775], [6.947, 7.223, 12.837], [11.04, 4.96, 9.394], [6.484, 5.12, 5.997], [8.013, 11.019, 11.339], [9.08, 7.411, 11.788], [12.229, 8.765, 2.753], [3.497, 4.961, 4.529], [12.261, 10.665, 4.077], [11.074, 4.255, 12.954], [4.954, 5.678, 7.626], [0.309, 0.019, 3.981], [0.778, 10.795, 9.906], [2.108, 1.343, 4.608], [6.172, 6.198, 2.492], [2.532, 13.31, 11.781]]}}, "structure_relaxed_by_dft": {"cubic_cell_side_angstrom": 13.703, "positions_angstrom": {"As": [[4.545, 11.581, 8.719], [9.876, 0.358, 11.422], [8.522, 8.978, 10.048], [6.007, 11.003, 12.655], [0.76, 5.21, 8.626], [5.93, 5.202, 11.721], [0.317, 12.52, 8.38], [0.697, 11.435, 4.124]], "Ge": [[10.048, 5.471, 2.55], [11.495, 11.559, 0.978], [10.785, 9.856, 9.663], [11.113, 1.26, 3.089], [13.404, 3.599, 7.098], [13.569, 7.018, 5.061], [1.428, 3.688, 3.781], [4.368, 9.286, 5.771], [13.075, 7.053, 7.606], [0.43, 10.963, 6.552], [2.719, 13.401, 8.124], [7.089, 2.987, 8.866], [5.287, 8.753, 12.03], [4.966, 1.564, 13.065], [13.256, 7.31, 11.534], [7.738, 3.588, 11.244], [1.868, 7.037, 12.678], [4.63, 12.266, 11.035], [11.137, 7.981, 12.799], [9.737, 11.979, 12.826], [9.341, 13.559, 6.203], [2.805, 5.434, 0.748], [1.904, 10.113, 1.998], [4.838, 4.094, 13.608], [13.097, 8.805, 9.486], [7.571, 0.688, 7.936], [8.384, 12.826, 9.858], [8.523, 10.102, 3.787]], "Se": [[6.538, 4.055, 1.644], [3.168, 8.975, 13.263], [12.958, 3.341, 11.895], [6.933, 11.408, 2.414], [7.83, 11.433, 5.925], [1.251, 3.75, 1.407], [2.952, 6.272, 10.655], [7.219, 6.62, 4.484], [5.155, 3.484, 4.802], [2.067, 9.105, 7.095], [11.92, 9.994, 6.212], [7.268, 7.719, 1.279], [11.236, 3.778, 3.98], [3.766, 0.872, 3.576], [2.102, 1.052, 10.203], [0.353, 8.16, 1.699], [8.202, 0.995, 4.212], [4.732, 3.703, 8.834], [3.682, 8.741, 3.286], [8.224, 4.143, 7.014], [5.317, 0.813, 7.015], [0.862, 11.667, 12.039], [11.725, 5.809, 0.628], [10.362, 11.977, 8.632], [3.002, 6.081, 6.379], [6.947, 0.825, 0.541], [3.003, 0.386, 0.107], [13.269, 0.493, 1.818], [11.152, 7.246, 4.13], [5.693, 0.761, 10.886], [10.424, 11.896, 3.31], [10.418, 9.164, 1.159], [9.942, 2.727, 0.48], [3.545, 11.605, 5.409], [1.655, 2.022, 6.897], [12.168, 0.666, 5.339], [10.679, 6.581, 7.836], [11.349, 2.813, 8.194], [5.727, 7.485, 8.528], [11.532, 10.476, 11.885]], "Si": [[2.911, 9.956, 9.148], [4.966, 13.328, 5.09], [7.005, 12.776, 4.201], [3.836, 6.481, 2.715], [9.61, 5.031, 11.094], [4.106, 8.137, 10.03], [12.969, 5.137, 10.449], [13.206, 4.595, 4.893], [8.421, 1.728, 12.69], [6.921, 7.089, 12.785], [11.01, 4.843, 9.244], [6.432, 5.001, 5.923], [8.012, 10.932, 11.398], [9.038, 7.301, 11.672], [12.106, 8.735, 2.684], [3.408, 4.912, 4.437], [12.191, 10.613, 4.045], [11.032, 4.2, 12.814], [4.918, 5.578, 7.553], [0.151, 0.064, 3.951], [0.844, 10.772, 9.882], [1.815, 1.507, 4.645], [6.134, 6.135, 2.472], [2.558, 13.195, 11.742]]}}, "run_times": ["melt and quench on a learned NEP in LAMMPS, and an anneal on PET-MAD-S 1.6, 6 runs (100 atoms): 855 to 1,279 s each on 4 vCPUs (AMD EPYC, Intel Xeon).", "r²SCAN+rVV10 relaxation in VASP, 6 runs (100 atoms): 438 to 776 s each on 16 vCPUs (AMD EPYC).", "r²SCAN response to a field in VASP, 4 runs (100 atoms): 1,507 to 2,586 s each on 16 vCPUs (AMD EPYC).", "r²SCAN+rVV10 force constants in VASP, with no result: 171 s on 16 vCPUs (Intel Xeon).", "r²SCAN+rVV10 elastic constants in VASP, 6 runs (100 atoms): 752 to 1,199 s each on 16 vCPUs (AMD EPYC, Intel Xeon).", "HSE06 levels in VASP, 4 runs (100 atoms): 100 to 215 s each on 16 vCPUs (AMD EPYC, Intel Xeon).", "r²SCAN optical spectrum in VASP, 4 runs (100 atoms): 425 to 539 s each on 16 vCPUs (AMD EPYC).", "r²SCAN+rVV10 force constants in VASP, 3 runs (100 atoms): 344 to 604 s each on 16 vCPUs (AMD EPYC, Intel Xeon)."]}